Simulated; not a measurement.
{"formula": "SrCa2Cu2Ge2", "space_group": "R-3m", "property": "electric field gradients and quadrupole couplings", "method": {"name": "r²SCAN", "program": "dft", "known_error": "In our tests on 74 crystals, 83 quadrupole couplings of various elements lay typically 10% from the measured ones, and within 25% four times in five, though small ones can be far off."}, "notes": ["The gradients are for atoms at rest. Vzz is the tensor's principal value of largest size. A coupling is the size of eQVzz/h, for the isotope's tabulated quadrupole moment Q (Stone, IAEA, INDC(NDS)-0833, 2021)."], "caution": "Some of these results are doubtful; see the notes after them.", "values": {"sites": {"Sr": {"Vzz_1e21_V_per_m2": -2.35, "asymmetry": 0.0, "isotope": "87Sr", "quadrupole_coupling_size_MHz": 17.3, "highest_NQR_line_MHz": 2.88}, "Ca": {"Vzz_1e21_V_per_m2": 2.5, "asymmetry": 0.0, "isotope": "43Ca", "quadrupole_coupling_size_MHz": 2.46, "highest_NQR_line_MHz": 0.528}, "Cu": {"Vzz_1e21_V_per_m2": 8.35, "asymmetry": 0.0, "Vzz_axis": "along c", "isotope": "63Cu", "quadrupole_coupling_size_MHz": 44.4, "highest_NQR_line_MHz": 22.2}, "Ge": {"Vzz_1e21_V_per_m2": 4.66, "asymmetry": 0.0, "isotope": "73Ge", "quadrupole_coupling_size_MHz": 22.1, "highest_NQR_line_MHz": 3.68}}}, "structure": {"cell": {"a": 4.431, "c": 29.014}, "sites": [["Sr", "3a", 0, 0, 0], ["Ca", "6c", 0, 0, 0.1254], ["Cu", "6c", 0, 0, 0.4083], ["Ge", "6c", 0, 0, 0.2559]], "relaxed_in": "r²SCAN", "starting_structure": "a calculated one from the Alexandria database"}, "ground_state": {"method": "r²SCAN", "program": "dft", "energy_above_hull_meV_per_atom": 60, "magnetic_order": "none"}, "notes_on_the_results": {"notes": ["By Löwdin's projections, Cu's d orbitals hold 9.74 electrons, and dxy + dx²−y² − (dxz + dyz)/2 − dz² is −0.04, with z along the axis of Vzz. These counts move charge from anions to cations, so they compare only between sites with like neighbours, and to about 0.03 electron. A positive imbalance makes Vzz more positive, but uneven p orbitals, which aren't counted, often outweigh it.", "At Sr, Ca and Ge, a coarser mesh of k-points may change the gradient by up to a quarter, or by 0.04 × 10²¹ V/m² where it is small."]}, "run_times": {"this_property": ["r²SCAN single point with electric field gradients (7 atoms, 2,700 k-points): 13 s on 16 vCPUs (AMD EPYC).", "r²SCAN single point with electric field gradients (7 atoms, 1,372 k-points): 26 s on 4 vCPUs (AMD EPYC).", "r²SCAN single point (7 atoms, 675 k-points): 22 s on 4 vCPUs (AMD EPYC).", "Together these used 6.7 vCPU-minutes."]}}